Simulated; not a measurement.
{"formula": "Cs2LiAgCl4", "space_group": "P4mm", "property": "effective masses", "method": {"name": "r²SCAN+rVV10 without spin–orbit coupling or phonons, as the bare bands' conductivity masses, averaged over each edge's carriers at 300 K", "program": "The DFT code and BoltzTraP2 26.3.1", "known_error": "In our tests against HSE06 with spin–orbit coupling, r²SCAN's mean masses were 8% off for the electrons of 12 semiconductors and 13% off for the holes of nine, which were mostly too light."}, "notes": ["A carrier's mass is the harmonic mean over directions.", "The distance to the next band is the least at one k-point, among the states within 0.1 eV of the edge.", "Values are capped at 50 mₑ. A heavier mass is only rough, and the interpolation's noise can make it far too light.", "The remaining notes are on the crystal's structure and ground state.", "r²SCAN+rVV10 puts Cu's and Ag's filled d levels too high, so such a compound's gap is typically 1 to 2 eV too narrow, and can close."], "structure": {"cell": {"a": 4.935, "c": 9.604}, "sites": [["Cs", "1a", 0, 0, 0], ["Cs", "1b", 0.5, 0.5, 0.4054], ["Li", "1a", 0, 0, 0.6051], ["Ag", "1b", 0.5, 0.5, 0.7947], ["Cl", "1a", 0, 0, 0.3632], ["Cl", "1b", 0.5, 0.5, 0.0549], ["Cl", "2c", 0.5, 0, 0.6838]], "relaxed_in": "r²SCAN+rVV10", "starting_structure": "a calculated one from the Open Quantum Materials Database"}, "values": {"electron_mass_mₑ": 0.43, "electron_masses_by_direction_mₑ": {"in the ab plane": 0.41, "along c": 0.47}, "electron_density_of_states_mass_mₑ": 0.42, "effective_density_of_conduction_states_at_300_K_per_cm3": 6.9e+18, "conduction_bottom_at": "Γ", "distance_to_the_next_conduction_band_eV": 1.33, "hole_mass_mₑ": 1.9, "hole_masses_by_direction_mₑ": {"in the ab plane": 1.3, "along c": "over 50"}, "hole_density_of_states_mass_mₑ": 3.1, "effective_density_of_valence_states_at_300_K_per_cm3": 1.4e+20, "valence_top_at": "M", "distance_to_the_next_valence_band_eV": 1.01}, "ground_state": {"method": "r²SCAN+rVV10", "program": "dft", "energy_above_hull_meV_per_atom": 9, "magnetic_order": "none"}, "notes_on_the_results": {"notes": ["Holes, whose edge lies at M: 1.26 mₑ in the ab plane and 5100 along c, with a harmonic mean of 1.89. Their density-of-states mass, with all bands and valleys, is 3.08 mₑ. At the edge's own wavevector, the next band lies 1.38 eV lower. Among the states within 0.1 eV of the edge, that vertical distance falls to about 1.01 eV."]}, "run_times": {"this_property": ["r²SCAN+rVV10 single point with band energies, 3 runs (8 atoms, 75 k-points): from 6 s (bands at 1 k-point) to 7 s (bands at 19 k-points) on 4 vCPUs (AMD EPYC), summing to 20 s.", "r²SCAN+rVV10 single point with band energies, 4 runs (8 atoms, 75 k-points): from 9 s (bands at 125 k-points) to 26 s (bands at 320 k-points) on 16 vCPUs, summing to 61 s.", "BoltzTraP2, band interpolation and Boltzmann transport (8 atoms, 2 bands, 242 irreducible k-points): 7 s on 4 vCPUs (AMD EPYC).", "Together these used 18 vCPU-minutes."]}}